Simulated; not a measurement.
{"formula": "Ba4AgAu3", "space_group": "Pm", "property": "electric field gradients and quadrupole couplings", "method": {"name": "r²SCAN", "program": "dft", "known_error": "These runs use's own PAW data, which differ from the ground state's."}, "notes": ["The gradients are for atoms at rest. Vzz is the tensor's principal value of largest size. A coupling is the size of eQVzz/h, for the isotope's tabulated quadrupole moment Q (Stone, IAEA, INDC(NDS)-0833, 2021). A site's number counts its element's sites in the structure's order.", "Spin–orbit coupling is left out, which can move the gradients at and beside Au. In our tests it moved some heavy elements' by next to nothing, and Bi's in Bi₂Se₃ by over half."], "caution": "Some of these results are doubtful; see the notes after them.", "structure": {"cell": {"a": 6.466, "b": 4.979, "c": 8.47, "beta": 90.32}, "sites": [["Ba", "1a", 0, 0, 0], ["Ba", "1a", 0.2213, 0, 0.4925], ["Ba", "1b", 0.4883, 0.5, 0.8701], ["Ba", "1b", 0.7183, 0.5, 0.3592], ["Ag", "1a", 0.7368, 0, 0.6481], ["Au", "1a", 0.4984, 0, 0.1417], ["Au", "1b", 0.2185, 0.5, 0.2205], ["Au", "1b", 0.9788, 0.5, 0.7164]], "relaxed_in": "r²SCAN", "starting_structure": "a calculated one from the Open Quantum Materials Database"}, "values": {"sites": {"Ba1": {"Vzz_1e21_V_per_m2": 6.08, "asymmetry": 0.81, "isotope": "137Ba", "quadrupole_coupling_size_MHz": 34.7, "highest_NQR_line_MHz": 19.2}, "Ba2": {"Vzz_1e21_V_per_m2": 6.34, "asymmetry": 0.76, "isotope": "137Ba", "quadrupole_coupling_size_MHz": 36.2, "highest_NQR_line_MHz": 19.8}, "Ba3": {"Vzz_1e21_V_per_m2": -5.18, "asymmetry": 0.91, "isotope": "137Ba", "quadrupole_coupling_size_MHz": 29.5, "highest_NQR_line_MHz": 16.7}, "Ba4": {"Vzz_1e21_V_per_m2": -6.0, "asymmetry": 0.89, "isotope": "137Ba", "quadrupole_coupling_size_MHz": 34.2, "highest_NQR_line_MHz": 19.2}, "Ag": {"Vzz_1e21_V_per_m2": 5.77, "asymmetry": 0.98}, "Au1": {"Vzz_1e21_V_per_m2": 11.1, "asymmetry": 0.43, "Vzz_axis": "at 90° to its shortest bond (to Au)", "isotope": "197Au", "quadrupole_coupling_size_MHz": 147, "highest_NQR_line_MHz": 75.6}, "Au2": {"Vzz_1e21_V_per_m2": 11.0, "asymmetry": 0.42, "Vzz_axis": "at 87° to its shortest bond (to Au)", "isotope": "197Au", "quadrupole_coupling_size_MHz": 145, "highest_NQR_line_MHz": 74.5}, "Au3": {"Vzz_1e21_V_per_m2": 13.6, "asymmetry": 0.85, "Vzz_axis": "at 88° to its shortest bond (to Ag)", "isotope": "197Au", "quadrupole_coupling_size_MHz": 179, "highest_NQR_line_MHz": 100}}}, "ground_state": {"method": "r²SCAN", "program": "dft", "energy_above_hull_meV_per_atom": 0, "magnetic_order": "none"}, "notes_on_the_results": {"notes": ["By Löwdin's projections in the DFT code, Au1's d orbitals hold 9.72 electrons, and dxy + dx²−y² − (dxz + dyz)/2 − dz² is 0.00, with z along the axis of Vzz; Au2's d orbitals hold 9.72 electrons, and dxy + dx²−y² − (dxz + dyz)/2 − dz² is 0.00, with z along the axis of Vzz; Au3's d orbitals hold 9.73 electrons, and dxy + dx²−y² − (dxz + dyz)/2 − dz² is 0.00, with z along the axis of Vzz. These counts move charge from anions to cations, so they compare only between sites with like neighbours, and to about 0.03 electron. A positive imbalance makes Vzz more positive, but uneven p orbitals, which aren't counted, often outweigh it.", "The gradient at Au1, Au2 and Au3 is less sure than the known error says. Those of linear gold(I) were 11 to 38% too small, and those of square-planar gold(III) up to 1.9 mm/s off, most of all where the measured one is near zero.", "At Ba1, Ba2, Ba3, Ba4 and Ag, a coarser mesh of k-points may change the gradient by up to a quarter, or by 0.04 × 10²¹ V/m² where it is small.", "Where the asymmetry is near 1, Vzz's sign and axis say little."]}, "run_times": {"this_property": ["r²SCAN single point with electric field gradients (8 atoms, 1,440 k-points): 82 s on 16 vCPUs (Intel Xeon).", "r²SCAN single point with electric field gradients on a coarser k-mesh as a check (8 atoms, 672 k-points): 3.5 min on 4 vCPUs (Intel Xeon).", "r²SCAN single point (8 atoms, 320 k-points): 26 s on 16 vCPUs (AMD EPYC).", "Together these used 43 vCPU-minutes."]}}